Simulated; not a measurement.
{"formula": "SrSeF", "space_group": "Immm", "property": "orbital make-up of the electronic states", "method": {"name": "r²SCAN, with Löwdin's projections of the states", "program": "our DFT code", "known_error": "In our tests on 61 crystals, our DFT code and VASP agreed within 0.05 eV on a centre and 1 point on a share nine times in ten, but another choice of orbitals often changes a share by 10 to 60% of itself, and typically moves a centre by 0.1 eV, or by 0.3 for an early metal's d and 0.7 for a metal's p."}, "notes": ["Our DFT code projects the states on free atoms' orbitals, made orthogonal by Löwdin's method, and our own script averages over energy, so counts and shares are approximate.", "A shell's centre is the mean energy of the middle 80% of its filled states, over all its element's atoms, and its marks are the means around their 10% and 90% points. Its count includes its share of the bonds, so a formally empty shell has one too.", "What a shell has below the lowest energy that is counted, as in the 2s bands of N, O and F, is left out, so its count can be short.", "Energies are from the Fermi level, and states are counted down to −12 eV. A shell may have gaps between its marks, so its centre is a mean and needn't be a level. Weight in a distant band can pull a mark far out, and the centre too.", "Densities of states are of both spins, and are converged to about 5%, except beside narrow peaks and in dips. Those at the Fermi level are averaged over about 0.1 eV, so beside a steep edge they take in its tail.", "The rest of the states lies in shells that aren't named, such as most elements' outer s, or in no orbital, as between the atoms. Most metals' empty p shells aren't projected on, so their neighbours' counts and shares take in part of that weight.", "The empty d shell of Sr is projected on for the shares, and not for the counts.", "The d shell of Sr is wide enough to take in part of the neighbours' states, so its weight at the Fermi level can be too high.", "These states are calculated without spin–orbit coupling, which would split Se 4p."], "caution": "The crystal's structure or ground state is in some doubt; see the notes after the results.", "structure": {"cell": {"a": 4.136, "b": 5.139, "c": 12.513}, "sites": [["Sr", "4i", 0, 0, 0.3383], ["Se", "4g", 0, 0.2296, 0], ["F", "4j", 0.5, 0, 0.2319]], "relaxed_in": "r²SCAN", "starting_structure": "a calculated one from the Alexandria database"}, "values": {"filled_shells": {"Se 4p": {"electrons_per_atom": 4.6, "centre_eV": -2.76, "lower_mark_eV": -5.2, "upper_mark_eV": -1.0}, "F 2p": {"electrons_per_atom": 5.8, "centre_eV": -5.89, "lower_mark_eV": -6.2, "upper_mark_eV": -5.6}}, "states_at_the_fermi_level_per_eV_per_atom": 0.074, "mean_states_per_eV_per_atom_in_ranges_from_the_fermi_level": {"−1.5 to 0 eV": 0.25, "−0.3 to 0 eV": 0.067, "0 to 0.3 eV": 0.096, "0 to 1.5 eV": 0.062}, "shares_at_the_fermi_level_percent": {"Se 4p": 79, "Sr 4d": 8, "the rest": 13}, "states_at_the_fermi_level_per_eV_per_atom_of_its_element": {"Sr 4d": 0.018, "Se 4p": 0.17, "F 2p": 0.001}}, "ground_state": {"method": "r²SCAN", "program": "our DFT code", "energy_above_hull_meV_per_atom": 111, "magnetic_order": "none"}, "notes_on_the_results": {"notes": ["Within 1.5 eV of the Fermi level the density of states, per eV and atom and averaged over about 0.1 eV, is highest (0.44) at −0.90 eV. It stays above half of that from −2.43 to −0.73 eV, which reaches beyond those 1.5 eV. Within 1.5 eV of the Fermi level it is lowest (0.047) at the upper end of that range.", "The remaining notes are on the crystal's structure and ground state.", "The ground state's bands, in r²SCAN, touch or overlap only slightly, and that functional can close a real gap."]}, "run_times": {"this_property": ["Our DFT code, r²SCAN single point with density of states, 2 runs (6 atoms, 9×9×9 k-mesh, 17×17×17 k-mesh for the density of states): 19 to 29 s each on 16 vCPUs.", "Of these, the runs added for the analysis of the shells (methods run: r²SCAN) used 7.7 vCPU-minutes.", "Of these, the runs added for the analysis of the Fermi level (methods run: r²SCAN) used 5.1 vCPU-minutes.", "A calculation may also rest on runs that weren't added for it."]}}